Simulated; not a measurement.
{"film": "PtSi", "face": "PtSi(011)", "precursor": "Pt(CH3)2(CO)2", "co_reactants": ["SiH4", "H2"], "about": "A calculated cycle of thermal atomic layer deposition (ALD), in growth on one face of the film itself, so it says nothing of nucleation on another material. Its values are calculated, and use a measurement only where they say so. The precursor and the process may never have been tried, and volatility wasn't calculated. * marks an adsorbed species, (g) a gas and (s) a solid. Formulas show which atoms are joined, and no multiple bonds.", "caveat": "In rev-vdW-DF2's tests of this slab with Cl, CO and an adatom, a finer k-mesh than the energies' moved an energy of adsorption by up to 0.02 eV (1.4%), and more held layers by 0.11 eV (9.7%), where the percentages are of those energies' mean size.", "series": ["Thermal ALD on PtSi(011) with SiH4 and then H2, in which the metal's precursor changes", "Thermal ALD on PtSi(011) from Pt(CH3)2(CO)2, in which the co-reactant changes", "Thermal ALD from Pt(CH3)2(CO)2 and SiH4 and then H2, in which the film or its face changes"], "conditions": "Pt(CH3)2(CO)2 at 10 Pa for 2 s, then SiH4 at 100 Pa for 10 s, then H2 at 100 Pa for 10 s, each followed by 5 s in vacuum.", "method": {"slab": "The slab was cut from the crystal at rev-vdW-DF2's lattice (a = 5.657, b = 3.626, c = 5.967 Å), and is 8.2 Å thick, with its lowest 50% of atoms held and Si outermost. In rev-vdW-DF2 it had the lowest surface energy of 37 endings of 9 low-index faces that aren't polar, each in its smallest cell, at chemical potentials midway between those of the film's equilibria with its two neighbouring solids.", "dft": "Plane-wave PAW DFT in our DFT code. Each adsorbed fragment and each step was calculated alone on a slab about 11 to 14 Å wide. Learned potentials proposed poses and paths, and rev-vdW-DF2 gave the structures and the adsorbates' harmonic vibrations. r²SCAN+rVV10, optB88-vdW and RPBE are single points on those. optB88-vdW is close kin to rev-vdW-DF2, so their agreement shows little. RPBE has no dispersion, and can leave a molecule unbound on those structures, which acts as a false barrier to its landing, so its kinetics means little for bulky precursors.", "network": "The steps were listed by rule: the loss of each ligand, the scissions of small fragments, chosen transfers of H and of ligands, and the ways to volatile products. A step outside that list may be faster. A metal complex or silane that any of our cycles doses is taken only in the pose in which it lands, even where a step makes it on the face. Some have a form that is lower by 0.2 to about 2 eV, so such a step can be far too slow. No step here joins C* to C2*, which can matter. ", "rates": "Harmonic transition-state theory, on the adsorbates' own modes less a saddle's lowest, with those under 50 cm⁻¹ raised to that, and ideal gases with their full entropy. There's no tunnelling, and equivalent paths count once. Diffusion and a molecule's landing in its adsorbed state are assumed to have no barrier. An atom joins or leaves a solid, with no barrier, as a bare adatom. On a flat face a lone one usually lies well above the solid, so the last ligand may leave more easily at a real step or island. A metal atom can also do so with one of the face's O, as at a kink, and in a further run with one halogen. Either can give etching, which may or may not be real. Where DFT's layers of a compound film's own elements, or of Al or Zn, gather into islands, atoms also pass straight between those and the solids, which can speed etching as well as growth, though a step's values are a lone adatom's. Other atoms first have to leave theirs.", "simulation": "Our own mean-field rate equations, with 15 sites a nm² and nothing fitted to measurements, ran from the clean face for up to 100 cycles. Residues can go on building up for thousands, so even a growth that isn't marked as still changing may later fall, or stop. By-products never return, one with a metal, Si or B but no C or H leaves no faster than its vapour pressure in that functional allows (where it isn't also a reactant, and the calculated solids and 100 Pa of O2 can make it up; RPBE's is often many powers of ten above the others', and can give false etching), and the face keeps its structure. In a cycle, residues stay on top and block the face, and a solid that their chemical potentials favour is only noted. The precursor was also run by itself, on the steps that all its cycles on this face share, and once more with its metal's carbides, nitrides, oxides and phosphides free to grow and one atomic layer of the film within reach. Any carbon of its own can also become graphite, with no barrier, in a third such run, and in no other. In those three its own O, and its N except on a nitride, are crowded as its other fragments are. No other solid has a surface of its own, so the model can miss the growth of an oxide that ends a real window. The cycles ended sooner only where they repeated exactly, or were very slow to integrate. Any others are marked as still changing if their deposit varied by over 5% plus 0.005 atoms a nm² in the last 30, unless they swing. A swing's mean can depend on the time steps. The metal and each calculated compound of the film's two elements can grow, with no barrier to nucleation or to mixing, though a bare metal atom reaches a compound only through its pure solid, and one atomic layer of the earlier film can react in each cycle, or in the whole of a reactant's run by itself. Many windows rest on that depth. Pt2Si3 is left out, as it's unstable to PtSi and Si at 300 °C in all four functionals. Si or B that nothing takes up stays adsorbed, so its dose limits itself by assumption. Bare foreign adatoms that are under 1e-20 a site name no solid, unless the face also holds islands of them, or bare carbon chains.", "crowding": "A fragment's binding weakens as in DFT's layers of it, or of one with the same two or more atoms other than H, and steeply beyond the densest, which a small cell can make too sharp for a large ligand. Any other, and NH3, is raised by the layer's spreading pressure times its van der Waals footprint, and if it's volatile by at most its binding. Any attraction in DFT's layers is left out, unless single atoms gather into islands. A gas with a calculated vapour pressure counts as volatile above 1e-4 Pa, a sharp switch that can itself start or stop the growth. Only this cycle's own layers lend their curves, so another cycle on this face may crowd the same fragment differently. A molecule that may lie on top of the layer takes almost no room, so one that evaporates slowly can pile up past a layer. A metal complex's saddle is raised as its reactants are, and any other by the mean of its two sides. There are no hydrogen bonds between unlike species, so NH3 and H2O are hindered too much. In 5678 of our rev-vdW-DF2 calculations of a fragment or a saddle in a layer of another, made after this rule was chosen, the mean rise was 0.52 eV, and 0.80 eV by this rule, whose mean error was 0.50 eV (77% of the rises' mean size). 40% of those layers were of O, CO, Cl or F, and 75% on pure metals. A full layer can jam, since a step's products need their whole size in it, which can give a false lack of growth. Growth can be very sensitive to those sizes: making one residue 7% smaller cut one cycle's a hundredfold, and giving fragments that differ only in H their own sizes, in place of one, moved some onsets by over 200 K, in several functionals alike. The model also assumes that H crowds only H, that bare metal atoms crowd only each other, that a co-reactant's own O, N, halogen, Si, B, Al or Zn species crowd only each other (but for O beside a halide or oxide precursor), and that all the rest crowd each other. In DFT's layers those groups do crowd each other. The assumption stands in for a real layer's defects and for reactions on top of it, so the groups' amounts can add up to more than a real face holds. One further run has a single group."}, "checks_against_measurements": ["This model missed our pass mark against published processes (70% of each outcome right, and temperatures within 50 K, better than guessing their median and 75% in order). So did an earlier version, whose cases guided its changes. It ran at its own doses, on flat faces, and is fitted to no case, but wasn't built blind to any. Growth counted, self-limited or not, at any temperature that the paper tried, unless one foreign solid stayed favoured. The figures are rev-vdW-DF2's. Its new cases are too few for a pass. Of 6 processes that grew the metal, it grew it in 3, but all of those are just old cases with one more dose. In 6 that grew an oxide or a nitride, it grew no metal, but nothing else either. For 7 precursors, its temperatures of decomposition were a mean 219 K from the published ones (42% of the absolute temperature; +162 K with its sign), or 120 K (23%; +40 K) if their carbon can become graphite, against 85 K for guessing their median. Many of the published ones are only upper bounds, and one is disputed. On the old cases, which are no test of the changes, it grew the metal in 19 of the 24 that did (RPBE in 4, and rev-vdW-DF2 in 2 if every adsorbate crowds every other), and wrongly in 3 of the 11 that didn't. It was off by 78 K (16%; +58 K) in 18 lowest reported temperatures of growth, against 47 K for guessing, and by 267 K (50%; +255 K) in 8 of decomposition, or 126 K (24%; +37 K) with graphite, against 86 K. Temperatures outside 50 to 650 °C count as those ends, and without graphite 9 of the 15 precursors didn't decompose below 650 °C. Most of the processes that grew the metal burn the ligands of Ru, Rh or Ir, and none confirms the model's growth from a chloride, or of a silicide or an aluminide.", "Against the tabulated enthalpies of 26 whole reactions of 12 precursors (halides, carbonyls and RuO₄), for each molecule of precursor, the mean absolute error was 1.57 eV (47% of the mean size) in rev-vdW-DF2, 1.59 (47%) in r²SCAN+rVV10, 1.94 (57%) in optB88-vdW and 1.76 (52%) in RPBE. Every one was too far uphill in every method, so the methods' spread doesn't show this error. VASP repeated three of them in all but RPBE, and was a further 0.05 to 0.36 eV uphill (2% to 13% of the error). In rev-vdW-DF2, 93 differences between them of over 0.3 eV (5.1 on average) were 15% off, and 95% had the right sign. So rev-vdW-DF2 missed our pass mark (0.5 eV and 15%). For 3 that burn two precursors' ligands, the mean absolute error was 5.53 eV (8.9% of the mean size) in rev-vdW-DF2, 4.46 (7.1%) in r²SCAN+rVV10, 5.67 (9.1%) in optB88-vdW and 4.88 (7.8%) in RPBE. So rev-vdW-DF2 missed our pass mark (the same).", "Against 15 barriers of small molecules on Ru, Rh, Ir and NiAl, derived from measurements (three are those of functionals that match molecular beams, one of them RPBE), the mean absolute error was 0.41 eV (46% of the mean size) in rev-vdW-DF2, 0.50 (55%) in r²SCAN+rVV10, 0.35 (39%) in optB88-vdW and 0.16 (18%) in RPBE. On average rev-vdW-DF2 put the 7 from the gas 0.56 eV (77%) too low, the 5 splittings on the surface 0.29 eV (31%) too low and the 3 recombinations 0.28 eV (22%) too high. In rev-vdW-DF2, 29 differences between them of over 0.2 eV (0.87 on average) were 58% off, and 86% had the right sign. So rev-vdW-DF2 missed our pass mark (0.2 eV and 25%, with differences under 50% off and 85% right in sign). RPBE met it. Trends between faces are barely tested. No measured case had a halogen, a precursor or a large ligand, or was on Mo or a silicide.", "Against 9 binding energies of H, O and small molecules on Ru, Rh and Ir, derived from measurements, the mean absolute error was 0.33 eV (29% of the mean size) in rev-vdW-DF2, 0.49 (43%) in r²SCAN+rVV10, 0.33 (29%) in optB88-vdW and 0.29 (25%) in RPBE. In rev-vdW-DF2, all of them were too strong. RPBE's error is mostly that of NH₃ and two alkanes, which it binds too weakly or not at all. In rev-vdW-DF2, 7 differences between them of over 0.2 eV (0.61 on average) were 25% off, and 100% had the right sign. So rev-vdW-DF2 missed our pass mark (0.2 eV and 25%, with differences under 50% off and 85% right in sign). Trends between faces are barely tested. No measured case had a halogen, a precursor or a large ligand, or was on Mo or a compound."], "this_network": {"fragments": 52, "steps": {"with a saddle": 81, "with no saddle on their lowest proposed path": 1, "with an estimated top": 1, "dropped, since a fragment of theirs falls apart by itself": 1}, "layers": 14}, "how_steps_are_given": "Each functional's list is the reaction energy and the barrier (electronic, in eV), and log10 of the rate constant per second at 200, 300 and 400 °C. All are for the bare face, and count from reactants that lie apart, so crowding changes them. A rate is the constant times each reactant's coverage, and a landing's is for one site at its dose's pressure. The bonds and the prefactor are rev-vdW-DF2's, and the prefactor goes with the electronic barrier at 300 °C. The lists of fastest steps rank only scissions, chosen transfers and desorption, and not additions or most other reverse steps, which may be faster.", "cycle": {"simulation": "rev-vdW-DF2's at 275 °C", "outcome": "unlimited growth, with solid C favoured", "its last cycle's balance for each Pt atom, to two figures, without traces but with side reactions, which an endless supply of gas can make huge": "Pt(CH3)2(CO)2(g) + SiH4(g) → PtSi(s) + 0.16 C2H4(g) + 2 CO(g) + 2.1 H2(g) + 1.7 CH3(g)", "doubt": "For its gases to leave at 275 °C, the model's crowding has to weaken their binding: CH3's by at least 1.0 eV. On a real face they may stay, or react in another way.", "route": "One closed route along that cycle's net flows, for one unit of PtSi. Others run beside it, so its net reaction needn't be the balance. On balance this route takes up no H2.", "net": {"reaction": "Pt(CH3)2(CO)2(g) + SiH4(g) → PtSi(s) + 2 CO(g) + 2 H2(g) + 2 CH3(g)", "electronic energy, and free energy at 200, 300 and 400 °C with each gas at 1 bar, in eV": {"rev-vdW-DF2": [2.63, -0.2, -0.71, -1.22], "r²SCAN+rVV10": [2.28, -0.55, -1.06, -1.57], "optB88-vdW": [2.66, -0.17, -0.68, -1.2], "RPBE": [2.76, -0.08, -0.59, -1.1]}, "agreement": "The functionals agree on the sign at 300 °C, where they differ by up to 0.47 eV, or 62% of its mean size.", "by_other_methods": {"about": "Enthalpy at 298 K, partly from measurement. The gases and the solid's free atoms are in each method, in Gaussians, with rev-vdW-DF2's vibrations. The atoms condense by their elements' measured enthalpies of sublimation (CRC Handbook, 2000), and a compound forms from its elements in rev-vdW-DF2. It has no spin–orbit coupling, whose lowering of a heavy atom would put deposition further downhill. No rate or simulation uses it. Against the tabulated enthalpies of 12 reductions of gaseous halides and oxides by H₂, the mean absolute error was 0.46 eV (20% of the mean size) in ωB97M-V, 0.55 (23%) in ωB97M(2) and 0.35 (15%) in CCSD(T). So ωB97M-V missed our pass mark (0.5 eV and 15%). On the 26 reactions by which the slabs' methods were checked, the mean absolute error was 0.72 eV (21% of the mean size) in ωB97M-V, 0.85 (25%) in ωB97M(2) and 0.32 (9.4%) in CCSD(T). On the 3 that burn ligands, the mean absolute error was 1.68 eV (2.7% of the mean size) in ωB97M-V, 1.68 (2.7%) in ωB97M(2) and 0.32 (2.1%) in CCSD(T) (on the 1 that gave a value). No scored case had Rh or Ir.", "enthalpy_at_25_°C_eV": {"CCSD(T)": 1.51, "ωB97M-V": 1.35, "ωB97M(2)": 1.86}}}, "doses": [{"dose": "Pt(CH3)2(CO)2", "sum": "Pt(CH3)2(CO)2(g) + Si* → PtSi(s) + 2 CO(g) + 2 CH3(g)", "steps": [{"step": "Pt(CH3)2(CO)2(g) → Pt(CH3)2(CO)2*", "rev-vdW-DF2": [-1.35, 0.0, 3.7, 3.6, 3.6], "r²SCAN+rVV10": [-1.64, 0.0, 3.7, 3.6, 3.6], "optB88-vdW": [-1.43, 0.0, 3.7, 3.6, 3.6], "RPBE": [-0.2, 0.0, 0.4, 0.3, 0.2]}, {"step": "Pt(CH3)2(CO)2* → Pt(CH3)(CO)2* + CH3*, with no saddle by assumption", "note": "Many starts of Pt(CH3)2(CO)2* fell apart as they relaxed on the learned potential PET-MAD, so the simulation lets it split and rejoin with no saddle, beside any path that has one. DFT didn't test that.", "reaction_energy_eV": {"rev-vdW-DF2": -1.43, "r²SCAN+rVV10": -1.62, "optB88-vdW": -1.37, "RPBE": -1.56}}, {"step": "Pt(CH3)(CO)2* → Pt(CO)2* + CH3*", "rev-vdW-DF2": [-1.66, 0.11, 11.9, 12.1, 12.2], "r²SCAN+rVV10": [-1.92, 0.06, 12.4, 12.5, 12.5], "optB88-vdW": [-1.59, 0.16, 11.3, 11.6, 11.8], "RPBE": [-1.69, 0.19, 11.1, 11.4, 11.6], "bonds_at_the_saddle": "Pt–C 2.31 Å", "log10_prefactor": 13.1}, {"step": "Pt(CO)2* → Pt(CO)* + CO*", "rev-vdW-DF2": [0.31, 0.62, 5.8, 6.9, 7.7], "r²SCAN+rVV10": [0.28, 0.75, 4.4, 5.8, 6.7], "optB88-vdW": [0.3, 0.6, 6.0, 7.1, 7.9], "RPBE": [0.2, 0.75, 4.4, 5.8, 6.7], "bonds_at_the_saddle": "Pt–C 2.75 Å", "log10_prefactor": 12.4}, {"step": "Pt(CO)* → Pt* + CO*", "rev-vdW-DF2": [1.42, 1.52, -3.3, -0.5, 1.4], "r²SCAN+rVV10": [1.51, 1.63, -4.5, -1.5, 0.6], "optB88-vdW": [1.4, 1.51, -3.3, -0.5, 1.4], "RPBE": [1.72, 1.84, -6.7, -3.4, -1.0], "bonds_at_the_saddle": "Pt–C 2.82 Å", "log10_prefactor": 12.8}, {"step": "CO* → CO(g)", "times": "2", "rev-vdW-DF2": [0.64, 0.64, 9.2, 10.2, 10.9], "r²SCAN+rVV10": [0.78, 0.78, 7.7, 9.0, 9.9], "optB88-vdW": [0.61, 0.61, 9.5, 10.5, 11.1], "RPBE": [0.34, 0.34, 12.4, 12.8, 13.1], "log10_prefactor": 15.9}, {"step": "CH3* → CH3(g)", "times": "2", "rev-vdW-DF2": [3.03, 3.03, -14.7, -9.3, -5.6], "r²SCAN+rVV10": [3.08, 3.08, -15.2, -9.8, -6.0], "optB88-vdW": [2.99, 2.99, -14.3, -9.0, -5.3], "RPBE": [2.65, 2.65, -10.7, -6.0, -2.8], "log10_prefactor": 17.3}, {"step": "Pt* → Pt(s)", "reaction_energy_eV": {"rev-vdW-DF2": -0.51, "r²SCAN+rVV10": -0.51, "optB88-vdW": -0.49, "RPBE": -0.42}}, {"step": "Pt(s) + Si* → PtSi(s)", "reaction_energy_eV": {"rev-vdW-DF2": -1.54, "r²SCAN+rVV10": -1.6, "optB88-vdW": -1.52, "RPBE": -1.53}}]}, {"dose": "SiH4", "sum": "SiH4(g) → 2 H2(g) + Si*", "steps": [{"step": "SiH4(g) → SiH4*", "rev-vdW-DF2": [-0.22, 0.0, 5.2, 5.1, 5.1], "r²SCAN+rVV10": [-0.24, 0.0, 5.2, 5.1, 5.1], "optB88-vdW": [-0.28, 0.0, 5.2, 5.1, 5.1], "RPBE": [0.13, 0.13, 2.7, 3.2, 3.6]}, {"step": "SiH4* → SiH3* + H*", "rev-vdW-DF2": [-1.32, 0.4, 7.7, 8.3, 8.8], "r²SCAN+rVV10": [-1.63, 0.3, 8.7, 9.2, 9.5], "optB88-vdW": [-1.26, 0.49, 6.7, 7.6, 8.1], "RPBE": [-1.31, 0.53, 6.3, 7.2, 7.8], "bonds_at_the_saddle": "Si–H 1.69 Å", "log10_prefactor": 11.8}, {"step": "SiH3* → SiH2* + H*", "rev-vdW-DF2": [-0.28, 0.72, 4.3, 5.6, 6.5], "r²SCAN+rVV10": [-0.41, 0.74, 4.1, 5.4, 6.3], "optB88-vdW": [-0.21, 0.81, 3.4, 4.8, 5.8], "RPBE": [-0.11, 0.95, 1.8, 3.5, 4.7], "bonds_at_the_saddle": "Si–H 1.77 Å", "log10_prefactor": 11.9}, {"step": "SiH2* → SiH* + H*", "rev-vdW-DF2": [-0.39, 0.61, 7.3, 8.3, 9.0], "r²SCAN+rVV10": [-0.42, 0.65, 6.9, 8.0, 8.7], "optB88-vdW": [-0.35, 0.68, 6.6, 7.7, 8.5], "RPBE": [-0.4, 0.62, 7.3, 8.3, 9.0], "bonds_at_the_saddle": "Si–H 1.89 Å", "log10_prefactor": 13.7}, {"step": "SiH* → Si* + H*", "rev-vdW-DF2": [-0.32, 0.44, 9.1, 9.8, 10.3], "r²SCAN+rVV10": [-0.53, 0.49, 8.6, 9.4, 9.9], "optB88-vdW": [-0.29, 0.46, 8.8, 9.6, 10.1], "RPBE": [-0.44, 0.46, 8.8, 9.6, 10.1], "bonds_at_the_saddle": "Si–H 1.93 Å", "log10_prefactor": 13.6}, {"step": "2 H* → H2*", "times": "2", "rev-vdW-DF2": [1.23, 1.66, -3.5, -0.6, 1.4], "r²SCAN+rVV10": [1.59, 1.9, -6.1, -2.7, -0.3], "optB88-vdW": [1.2, 1.7, -4.0, -1.0, 1.1], "RPBE": [1.2, 1.7, -3.9, -0.9, 1.2], "bonds_at_the_saddle": "H–H 0.98 Å", "log10_prefactor": 14.0}, {"step": "H2* → H2(g)", "times": "2", "rev-vdW-DF2": [0.05, 0.05, 11.8, 11.7, 11.6], "r²SCAN+rVV10": [0.05, 0.05, 11.8, 11.8, 11.7], "optB88-vdW": [0.07, 0.07, 11.6, 11.5, 11.5], "RPBE": [-0.01, 0.0, 12.4, 12.3, 12.1], "log10_prefactor": 12.2}]}]}, "competing_reactions": {"fastest_steps_of_each_reactant_and_ligand": {"Pt(CH3)2(CO)2*": [{"step": "Pt(CH3)2(CO)2* → Pt(CH3)(CO)2* + CH3*, with no saddle by assumption", "values": "as above"}, {"step": "Pt(CH3)2(CO)2* → Pt(CH3)(CO)2* + CH3*", "rev-vdW-DF2": [-1.43, 0.29, 9.1, 9.6, 10.0], "r²SCAN+rVV10": [-1.62, 0.26, 9.5, 9.9, 10.3], "optB88-vdW": [-1.37, 0.35, 8.5, 9.1, 9.6], "RPBE": [-1.56, 0.44, 7.5, 8.3, 8.8], "bonds_at_the_saddle": "Pt–C 2.28 Å", "log10_prefactor": 12.2}, {"step": "Pt(CH3)2(CO)2* → Pt(CH3)2(CO)* + CO*", "rev-vdW-DF2": [0.02, 0.52, 7.6, 8.5, 9.2], "r²SCAN+rVV10": [-0.12, 0.4, 8.8, 9.5, 10.0], "optB88-vdW": [0.14, 0.61, 6.7, 7.8, 8.5], "RPBE": [-0.05, 0.62, 6.5, 7.6, 8.4], "bonds_at_the_saddle": "Pt–C 2.47 Å", "log10_prefactor": 13.1}, {"step": "Pt(CH3)2(CO)2* → Pt(CH3)2(CO)2(g)", "rev-vdW-DF2": [1.35, 1.35, 4.1, 6.4, 8.0], "r²SCAN+rVV10": [1.64, 1.64, 0.9, 3.8, 5.8], "optB88-vdW": [1.43, 1.43, 3.1, 5.6, 7.4], "RPBE": [0.2, 0.2, 13.0, 13.1, 13.1], "log10_prefactor": 18.2}], "SiH4*": [{"step": "SiH4* → SiH4(g)", "rev-vdW-DF2": [0.22, 0.22, 11.7, 12.0, 12.1], "r²SCAN+rVV10": [0.24, 0.24, 11.6, 11.8, 11.9], "optB88-vdW": [0.28, 0.28, 11.1, 11.4, 11.6], "RPBE": [-0.13, 0.0, 13.0, 13.1, 13.1], "log10_prefactor": 13.9}, {"step": "SiH4* → SiH3* + H*", "values": "as above"}], "H2*": [{"step": "H2* → H2(g)", "values": "as above"}, {"step": "H2* → 2 H*", "rev-vdW-DF2": [-1.23, 0.43, 6.1, 6.7, 7.1], "r²SCAN+rVV10": [-1.59, 0.31, 7.4, 7.8, 8.0], "optB88-vdW": [-1.2, 0.5, 5.3, 6.1, 6.6], "RPBE": [-1.2, 0.5, 5.4, 6.1, 6.6], "bonds_at_the_saddle": "H–H 0.98 Å", "log10_prefactor": 10.5}], "CH3*": [{"step": "CH3* → CH2* + H*", "rev-vdW-DF2": [0.87, 1.88, -6.5, -3.2, -0.9], "r²SCAN+rVV10": [0.83, 2.0, -7.8, -4.3, -1.8], "optB88-vdW": [0.9, 1.95, -7.2, -3.8, -1.4], "RPBE": [1.0, 2.07, -8.6, -4.9, -2.3], "bonds_at_the_saddle": "C–H 1.79 Å", "log10_prefactor": 13.3}, {"step": "CH3* → CH3(g)", "values": "as above"}], "CO*": [{"step": "CO* → CO(g)", "values": "as above"}, {"step": "CO* → C* + O*", "rev-vdW-DF2": [0.87, 2.24, -11.6, -7.5, -4.7], "r²SCAN+rVV10": [0.71, 2.41, -13.4, -9.0, -6.0], "optB88-vdW": [0.82, 2.19, -11.1, -7.1, -4.3], "RPBE": [1.08, 2.52, -14.6, -10.0, -6.7], "bonds_at_the_saddle": "C–O 2.20 Å", "log10_prefactor": 12.2}]}, "the_precursor_alone": {"about": "One dose and purge of the precursor on the clean face at 400 °C, in rev-vdW-DF2's simulation.", "gases_given_off_less_taken_up_per_nm2": {"CO(g)": 21, "Pt(CH3)2(CO)2(g)": -10, "C2H4(g)": 6.4, "H2(g)": 6.2, "CH3(g)": 3.8, "CH4(g)": 0.091, "C2H2(g)": 0.0059}, "left_on_each_nm2": {"CH3*": 4.2, "Pt*": 2.9, "H*": 0.19}, "one_of_its_routes": "Pt(CH3)2(CO)2(g) → Pt* + 2 CO(g) + 2 CH3(g)", "steps": [{"step": "Pt(CH3)2(CO)2(g) → Pt(CH3)2(CO)2*", "values": "as above"}, {"step": "Pt(CH3)2(CO)2* → Pt(CH3)(CO)2* + CH3*, with no saddle by assumption", "values": "as above"}, {"step": "Pt(CH3)(CO)2* → Pt(CO)2* + CH3*", "values": "as above"}, {"step": "Pt(CO)2* → Pt(CO)* + CO*", "values": "as above"}, {"step": "Pt(CO)* → Pt* + CO*", "values": "as above"}, {"step": "CO* → CO(g)", "times": "2", "values": "as above"}, {"step": "CH3* → CH3(g)", "times": "2", "values": "as above"}]}, "by_thermodynamics": {"about": "Each reactant's most favourable overall reaction by itself or with the film, whatever its rate, among the calculated solids and this network's gases, by rev-vdW-DF2's free energy at 300 °C.", "Pt(CH3)2(CO)2": {"reaction": "3 PtSi(s) + Pt(CH3)2(CO)2(g) → 2 Pt2Si(s) + SiO2(s) + 5/2 C(s) + 3/2 CH4(g)", "electronic energy, and free energy at 200, 300 and 400 °C with each gas at 1 bar, in eV": {"rev-vdW-DF2": [-7.84, -7.34, -7.24, -7.14], "r²SCAN+rVV10": [-8.69, -8.19, -8.09, -7.99], "optB88-vdW": [-8.12, -7.62, -7.52, -7.42], "RPBE": [-6.41, -5.91, -5.82, -5.71]}, "agreement": "The functionals agree on the sign at 300 °C, where they differ by up to 2.27 eV, or 32% of its mean size."}, "SiH4": {"reaction": "SiH4(g) → Si(s) + 2 H2(g)", "electronic energy, and free energy at 200, 300 and 400 °C with each gas at 1 bar, in eV": {"rev-vdW-DF2": [-0.24, -0.74, -0.84, -0.94], "r²SCAN+rVV10": [-0.18, -0.69, -0.78, -0.88], "optB88-vdW": [-0.2, -0.7, -0.8, -0.9], "RPBE": [0.0, -0.51, -0.6, -0.7]}, "agreement": "The functionals agree on the sign at 300 °C, where they differ by up to 0.24 eV, or 32% of its mean size."}, "H2": "none"}, "decomposition_in_the_gas": {"method": "Single points in Gaussian bases in our DFT code, on PBE0-D3(BJ) structures, for the single steps that a search with the learned potential OrbMol-v2 found likeliest. Saddles have transition-state theory's rates, and bonds that break without one a ceiling, from rejoining at every collision. The rates are for 10 Pa of the vapour in 100 Pa of N2, and are forward ones alone, so less is lost where the products rejoin. Surfaces, chains and routes of several steps aren't counted, and can be far faster. Against 5 measured rates of silanes' and aluminium alkyls' eliminations at high pressure, the rates were off by a mean factor of 18.1 in ωB97M-V, 19.8 in PBE0-D3(BJ) and 86.0 in r²SCAN-D4. As free-energy barriers, in ωB97M-V, 8 differences between them of over 0.2 eV (0.68 on average) were 29% off, and 100% had the right sign. So ωB97M-V missed our pass mark (tenfold, with differences under 50% off and 85% right in sign). No transition metal's rate was checked, nor the slowing at low pressure. These rates aren't in the simulation.", "Pt(CH3)2(CO)2": {"fastest_at_400_°C": "Pt(CH3)2(CO)2 → Pt(CH3)2(CO) + CO", "log10 of a ceiling on the calculated channels' forward rate per second at 200, 300 and 400 °C": {"ωB97M-V": [2.3, 4.1, 5.1], "PBE0-D3(BJ)": [1.0, 3.3, 4.6], "r²SCAN-D4": [0.5, 3.0, 4.4], "ωB97M(2)": [1.6, 3.6, 4.8], "CCSD(T)": [2.5, 4.2, 5.2]}}, "SiH4": {"fastest_at_400_°C": "SiH4 → SiH2 + H2", "doubts": ["This molecule is one of the check's. At 837 °C and high pressure, ωB97M-V's rate for single molecules is 7.4 times too slow."], "log10 of the calculated channels' forward rate per second at 200, 300 and 400 °C": {"ωB97M-V": [-13.9, -9.4, -6.3], "PBE0-D3(BJ)": [-14.8, -10.2, -6.9], "r²SCAN-D4": [-15.2, -10.5, -7.2], "ωB97M(2)": [-14.9, -10.2, -7.0], "CCSD(T)": [-14.4, -9.8, -6.7]}}, "H2": {"fastest_at_400_°C": "H2 → 2 H", "log10 of a ceiling on the calculated channels' forward rate per second at 200, 300 and 400 °C": {"ωB97M-V": [-39.8, -31.6, -25.8], "PBE0-D3(BJ)": [-38.0, -30.1, -24.5], "r²SCAN-D4": [-39.4, -31.3, -25.6], "ωB97M(2)": [-39.8, -31.6, -25.8], "CCSD(T)": [-40.2, -31.9, -26.1]}}}}, "simulated_growth": {"about": "Simulated every 25 °C. Growth is the metal's atoms a nm² in the last cycle, and counts from 0.15. It's unlimited, as in chemical vapour deposition, if it's over 30 or if a dose of the precursor by itself still deposits over a quarter as much after 200 to 1,900 s of it, on the shared steps, which lack any traps or routes that this cycle's add. That deposit may then still be changing, by tenfold or more. What one reactant deposits otherwise is named at about that share, and etching is a net loss of the metal. Such rates assume an endless supply of gas. Self-limited growth needn't be saturated, since the cycle may clear the residues that stop a reactant by itself. A window is where growth is self-limited, the metal's share of the deposit is within 9 at.% of the film's, the precursor doesn't go on depositing with its residues, and no foreign solid is named. One is named only if it's favoured at the end of every dose (in unlimited growth, of the precursor's), among the elements and the incomplete set of compounds, nearly all binary, that were calculated. The face also has to hold over one atom a nm² of each of its foreign elements, even if only in whole ligands, so a solid may be favoured within a window too. Of several, the one that gains most for each of its atoms is named, though another may be more stable. All four functionals put every checked deposition from a halide, a carbonyl or RuO4 too far uphill, by about half of its enthalpy's mean size, so a lack of growth, or etching, may be false even where they agree.", "doubt": "Any metal from the precursor by itself grows at this compound face's rates, though it would soon cover the face, so such growth may be false. The precursor's carbon has no sink in the model's main runs, so any that stays shuts the face, and limits the growth by assumption. A lack of deposition by the precursor alone, or a window's upper end, is therefore no sign that it's stable. In the other limit, if its carbon can also become graphite with no barrier, which may be too easy, the precursor alone first goes on depositing at 275 °C in rev-vdW-DF2. Only bare C atoms and chains become graphite, so any other fragments can jam the face, and delay that by over 100 K. Near or below the simulated amounts of Si*, DFT's layers rebuild the face or react, so their saturation is unsure, and a real face may go on reacting.", "rev-vdW-DF2": {"outcomes": {"50 to 100 °C": "no growth of PtSi", "125 to 175 °C": "no growth of PtSi, with solid SiO2 favoured", "200 °C": "no growth of PtSi", "225 to 250 °C": "no growth of PtSi, with solid C favoured", "275 to 650 °C": "unlimited growth, with solid C favoured"}, "°C": [100, 150, 200, 250, 300, 350, 400], "Pt in a cycle": [0, 0, 0.013, 0.07, 0.91, 2.7, 9.6], "Si in a cycle": [0, 0, 0.013, 0.07, 0.91, 2.7, 9.6], "Pt from the precursor alone, with no sink for its carbon": [0, 0, 0.006, 0.072, 0.95, 2.9, 11], "Pt from the precursor alone, if its residues can form solids, and its carbon graphite, with no barrier": [0, 0, 0.006, 0.072, 0.95, 2.9, 11], "C left in broken ligands by its first dose": [0, 0, 0, 0, 0, 0, 0], "at_250_°C_where_the_cycles_give_no_growth": {"left_on_each_nm2": {"Si*": 16, "CH3*": 5.0, "H*": 4.8, "Pt(CO)*": 0.09}, "most_limiting_step": "CH3* → CH3(g), in the dose and purge of Pt(CH3)2(CO)2. Its barrier on the bare face is 3.03 eV. Made ten times faster both ways, it raises the growth a few cycles later from 0.07 to 0.31, the most of 19 tried that pile up no residue. Over the last 20 of 200 more cycles the mean growth is 0.32 with that haste, and 0.07 without."}}, "r²SCAN+rVV10": {"outcomes": {"50 to 100 °C": "no growth of PtSi", "125 to 225 °C": "no growth of PtSi, with solid SiO2 favoured", "250 °C": "self-limited growth, with solid SiC favoured", "275 to 650 °C": "unlimited growth, with solid C favoured"}, "°C": [100, 150, 200, 250, 300, 350, 400], "Pt in a cycle": [0, 0, 0, 0.22, 2.8, 5.7, 13], "Si in a cycle": [0, 0, 0, 0.22, 2.8, 5.7, 13], "Pt from the precursor alone, with no sink for its carbon": [0, 0, 0, 0, 1.1, 5.6, 14], "Pt from the precursor alone, if its residues can form solids, and its carbon graphite, with no barrier": [0, 0, 0, 0, 1.1, 5.6, 14], "C left in broken ligands by its first dose": [0, 0, 0, 0, 0, 0, 0], "at_225_°C_where_the_cycles_give_no_growth": {"left_on_each_nm2": {"Si*": 16, "Pt(CO)*": 5.1, "H*": 5.1, "CH3*": 0.79}, "most_limiting_step": "Pt(CO)* → Pt* + CO*, in the dose and purge of SiH4. Its barrier on the bare face is 1.63 eV. Made ten times faster both ways, it raises the growth a few cycles later from 0.039 to 0.28, the most of 12 tried that pile up no residue. Over the last 20 of 200 more cycles the mean growth is 0.13 with that haste, and 0.041 without. It makes a bare adatom, which real growth may not need."}}, "optB88-vdW": {"outcomes": {"50 to 125 °C": "no growth of PtSi", "150 to 175 °C": "no growth of PtSi, with solid SiO2 favoured", "200 °C": "no growth of PtSi", "225 °C": "no growth of PtSi, with solid C favoured", "250 °C": "no growth of PtSi, with solid SiC favoured", "275 to 650 °C": "unlimited growth, with solid C favoured"}, "°C": [100, 150, 200, 250, 300, 350, 400], "Pt in a cycle": [0, 0, 0.014, 0.11, 1.3, 4.1, 11], "Si in a cycle": [0, 0, 0.014, 0.11, 1.3, 4.1, 11], "Pt from the precursor alone, with no sink for its carbon": [0, 0, 0.007, 0.11, 1.3, 3.9, 11], "Pt from the precursor alone, if its residues can form solids, and its carbon graphite, with no barrier": [0, 0, 0.007, 0.11, 1.3, 3.9, 11], "still_changing_in_the_last_cycle": "200 °C", "C left in broken ligands by its first dose": [0, 0, 0, 0, 0, 0, 0], "at_250_°C_where_the_cycles_give_no_growth": {"left_on_each_nm2": {"Si*": 11, "CH3*": 4.9, "H*": 4.9, "Pt(CO)*": 0.13}, "most_limiting_step": "CH3* → CH3(g), in the dose and purge of Pt(CH3)2(CO)2. Its barrier on the bare face is 2.99 eV. Made ten times faster both ways, it raises the growth a few cycles later from 0.11 to 0.52, the most of 14 tried that pile up no residue. Over the last 20 of 200 more cycles the mean growth is 0.52 with that haste, and 0.11 without."}}, "RPBE": {"outcomes": {"50 to 200 °C": "no growth of PtSi", "225 to 300 °C": "no growth of PtSi, with solid C favoured", "325 °C": "self-limited growth, with solid C favoured", "350 to 525 °C": "unlimited growth, with solid C favoured", "550 to 650 °C": "unlimited growth"}, "°C": [100, 150, 200, 250, 300, 350, 400], "Pt in a cycle": [0, 0, 0, 0, 0.097, 0.57, 0.85], "Si in a cycle": [0, 0, 0, 0, 0.096, 0.56, 0.85], "Pt from the precursor alone, with no sink for its carbon": [0, 0, 0, 0, 0.019, 0.33, 1.4], "Pt from the precursor alone, if its residues can form solids, and its carbon graphite, with no barrier": [0, 0, 0, 0, 0.019, 0.33, 1.4], "C left in broken ligands by its first dose": [0, 0, 0, 0, 0, 0, 0], "at_300_°C_where_the_cycles_give_no_growth": {"left_on_each_nm2": {"Si*": 7.3, "Pt(CO)*": 5.9, "H*": 3.3, "CH3*": 0.055}, "most_limiting_step": "Pt(CO)* → Pt* + CO*, in the dose and purge of SiH4. Its barrier on the bare face is 1.84 eV. Made ten times faster both ways, it raises the growth a few cycles later from 0.097 to 0.56, the most of 13 tried that pile up no residue. Over the last 20 of 200 more cycles the mean growth is 0.41 with that haste, and 0.097 without. It makes a bare adatom, which real growth may not need."}}, "rev-vdW-DF2, if every adsorbate crowds every other": {"50 to 225 °C": "no growth of PtSi", "250 °C": "no growth of PtSi, with solid C favoured", "275 to 650 °C": "unlimited growth, with solid C favoured"}}, "one_simulated_cycle": {"about": "Cycle 19 of rev-vdW-DF2's simulation at 275 °C, on each nm². Only the largest amounts are given.", "doses": [{"dose": "Pt(CH3)2(CO)2", "gases_given_off_less_taken_up": {"CH3(g)": 0.48, "H2(g)": 0.44, "CO(g)": 0.39, "Pt(CH3)2(CO)2(g)": -0.28, "C2H4(g)": 0.044}, "left_after_its_purge": {"Si*": 16, "CH3*": 4.9, "H*": 3.2, "Pt(CO)*": 0.19}, "change_in_solids": {"PtSi(s)": 0.11}}, {"dose": "SiH4", "gases_given_off_less_taken_up": {"H2(g)": 0.77, "SiH4(g)": -0.28, "CO(g)": 0.13}, "left_after_its_purge": {"Si*": 16, "CH3*": 4.9, "H*": 2.8, "Pt(CO)*": 0.067}, "change_in_solids": {"PtSi(s)": 0.13}}, {"dose": "H2", "gases_given_off_less_taken_up": {"H2(g)": -0.59, "CO(g)": 0.044}, "left_after_its_purge": {"Si*": 16, "CH3*": 4.9, "H*": 4.0}, "change_in_solids": {"PtSi(s)": 0.044}}]}, "simulated_window_up_to_400_°C": {"rev-vdW-DF2": "none", "r²SCAN+rVV10": "none", "optB88-vdW": "none", "RPBE": "none", "agreement": "No functional has one.", "rev-vdW-DF2, if every adsorbate crowds every other": "none", "self-limited growth, without the window's other conditions": {"rev-vdW-DF2": "none", "r²SCAN+rVV10": "250 °C", "optB88-vdW": "none", "RPBE": "325 °C"}}}